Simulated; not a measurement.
{"formula": "Gd2CoSn4", "space_group": "Amm2", "property": "Mössbauer parameters", "of": {"nucleus": "119Sn"}, "method": {"name": "r²SCAN", "program": "dft", "known_error": "In our tests its isomer shifts missed 27 measured ones by 0.12 mm/s on average, and its splittings were typically a quarter off, and too large for tin(II)."}, "notes": ["The parameters are for atoms at rest. Velocities are for the γ ray of 23.87 keV. The splitting has the sign of eQVzz, for the excited level's tabulated quadrupole moment Q of −132 mb (Stone, IAEA, INDC(NDS)-0833, 2021). A site's number counts its element's sites in the structure's order.", "The hyperfine field rests on the calculated magnetic order, leaves out its orbital and dipolar parts, and isn't given as a value. At Sb in Pd₂MnSb it was 15% too large (Phys. Rev. C 13, OSTI 7362589).", "The isomer shift is against CaSnO₃ or SnO₂, from the density at the nucleus by a straight line that is fitted to the measured shifts of 27 sites. How well it ranks similar crystals hasn't been tested.", "Spin–orbit coupling is left out, which can move the gradients at and beside Gd and Sn. In our tests it moved some heavy elements' by next to nothing, and Bi's in Bi₂Se₃ by over half.", "The gradients are those of the magnetic state, whose order, uneven filling of the orbitals or slight distortion can give a site a gradient or an asymmetry that the structure's symmetry forbids.", "The remaining notes are on the crystal's structure and ground state.", "r²SCAN puts the magnetic metals Cr, Fe and Co too low in energy beside many of their compounds, so one that has been made can seem unstable, most of all where that element is among its competing phases.", "r²SCAN can give a metal moments that are too large, or that the real one lacks, and can choose the wrong order."], "caution": "The crystal's structure or ground state is in some doubt; see the notes after the results.", "values": {"sites": {"Sn1": {"isomer_shift_mm_per_s": 1.94, "quadrupole_splitting_mm_per_s": -2.12, "Vzz_1e21_V_per_m2": 25.5, "asymmetry": 0.19, "Vzz_axis": "along a", "contact_hyperfine_field_T": null}, "Sn2": {"isomer_shift_mm_per_s": 1.85, "quadrupole_splitting_mm_per_s": -0.66, "Vzz_1e21_V_per_m2": 7.69, "asymmetry": 0.44, "Vzz_axis": "along a", "contact_hyperfine_field_T": null}, "Sn3": {"isomer_shift_mm_per_s": 2.19, "quadrupole_splitting_mm_per_s": 1.56, "Vzz_1e21_V_per_m2": -17.2, "asymmetry": 0.78, "Vzz_axis": "along b", "contact_hyperfine_field_T": null}, "Sn4": {"isomer_shift_mm_per_s": 1.92, "quadrupole_splitting_mm_per_s": -2.11, "Vzz_1e21_V_per_m2": 25.5, "asymmetry": 0.11, "Vzz_axis": "along b", "contact_hyperfine_field_T": null}}, "mean_isomer_shift_mm_per_s": 1.98}, "structure": {"cell": {"a": 4.45, "b": 4.459, "c": 17.035}, "sites": [["Gd", "2a", 0, 0, 0], ["Gd", "2b", 0.5, 0, 0.209], ["Co", "2a", 0, 0, 0.7959], ["Sn", "2a", 0, 0, 0.363], ["Sn", "2a", 0, 0, 0.6516], ["Sn", "2b", 0.5, 0, 0.5389], ["Sn", "2b", 0.5, 0, 0.8616]], "relaxed_in": "r²SCAN", "starting_structure": "a calculated one, made by putting other elements into a structure from the Materials Project or the Crystallography Open Database and relaxing it with the learned potential PET-OMat"}, "ground_state": {"method": "r²SCAN", "program": "dft", "energy_above_hull_meV_per_atom": 35, "magnetic_order": "antiferromagnetic", "kind_of_order_is_decided_in_this_method": false}, "notes_on_the_results": {"notes": ["At Sn1 the calculation gives a contact hyperfine field of size 0.3 T.", "At Sn2 the calculation gives a contact hyperfine field of size 6.5 T.", "At Sn3 the calculation gives a contact hyperfine field of size 1.5 T.", "At Sn4 the calculation gives a contact hyperfine field of size 6.3 T.", "By Löwdin's projections, Sn1's valence shell holds 1.40 s and 2.79 p electrons, of which the p orbital along the axis of Vzz holds 0.77 electrons, and the two across it 1.01 each on average; Sn3's valence shell holds 1.42 s and 2.73 p electrons, of which the p orbital along the axis of Vzz holds 1.08 electrons, and the two across it 0.83 each on average; Sn4's valence shell holds 1.39 s and 2.81 p electrons, of which the p orbital along the axis of Vzz holds 0.78 electrons, and the two across it 1.02 each on average. These counts move charge from anions to cations, so they compare only between sites with like neighbours, and to about 0.03 electron. In our tests such counts followed large changes of a gradient, but not always those of about 10%. In a few test crystals an s electron was worth about +3.6 mm/s of shift, and a p electron −0.4.", "The remaining notes are on the crystal's structure and ground state.", "The magnetic order is undecided, since the lowest states are too close to rank with confidence.", "In its magnetic order, a distortion shifts atoms by up to 0.02 Å, which is averaged out in the structure that is given."]}, "run_times": {"this_property": ["r²SCAN single point with electric field gradients, 2 runs (14 atoms, spin-polarised): 2.6 min (294 k-points) and 3.9 min (560 k-points) on 16 vCPUs (Intel Xeon).", "r²SCAN single point (14 atoms, 288 k-points, spin-polarised): 2.7 min on 16 vCPUs (Intel Xeon).", "Together these used 2.5 vCPU-hours."]}}